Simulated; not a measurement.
{"formula": "BaMgS2", "space_group": "Pmmn", "property": "Seebeck coefficient against doping and temperature", "of": {"carriers": "holes"}, "method": {"name": "Boltzmann equation at a constant relaxation time, on HSE06's bands with spin–orbit coupling, as our own script fitted them to its levels and r²SCAN's", "program": "The DFT code and BoltzTraP2 26.3.1", "known_error": "In our only tests with gaps over 1 eV in r²SCAN, on three oxides and TiCoSb, whose gaps reach 2.2 eV, it fell short of all 14 measured coefficients, typically by a third. Our checks add no k-points between the lines that a note describes, so a value can occasionally be off by several times what they show, above all where many bands cross near an edge, as in a supercell."}, "notes": ["Each mass is that of one parabolic band with as many holes and the same conductivity or Seebeck coefficient.", "The values without an axis are for grains of all orientations side by side.", "While one sign of carrier conducts, the coefficient depends on how the relaxation time changes with energy, and not on its length. The second set of values has scattering in proportion to the density of states, which in doped crystals missed measurements by more, nearly always falling short, and sometimes had the wrong sign.", "Doping only moves the Fermi level in the static crystal's bands, which is crude at 10²¹ per cm³. Phonon drag and polarons are left out, and whether the crystal can be so doped or so heated isn't calculated.", "The remaining notes are on the crystal's structure and ground state.", "The gap in r²SCAN+rVV10 is typically 20 to 30% too narrow, by our tests."], "caution": "Some of these results are doubtful; see the notes after them.", "structure": {"origin_choice": 2, "cell": {"a": 4.22, "b": 5.037, "c": 9.474}, "sites": [["Ba", "2a", 0.25, 0.25, 0.1738], ["Mg", "2a", 0.25, 0.25, 0.5869], ["S", "2a", 0.25, 0.25, 0.8474], ["S", "2b", 0.25, 0.75, 0.5609]], "relaxed_in": "r²SCAN+rVV10", "starting_structure": "a calculated one from the Open Quantum Materials Database"}, "values": {"net_doping_per_cm3": [1e+18, 1e+19, 1e+20, 1e+21], "seebeck_coefficient_microvolt_per_K": {"300 K": [473, 284, 155, 106], "600 K": [684, 488, 309, 173], "900 K": [784, 586, 392, 216]}, "seebeck_coefficient_with_scattering_by_density_of_states_microvolt_per_K": {"300 K": [388, 195, 37, 7], "600 K": [518, 322, 138, 32], "900 K": [616, 418, 227, 79]}, "seebeck_coefficient_by_axis_microvolt_per_K": {"a": {"300 K": [502, 314, 186, 98], "600 K": [702, 505, 321, 167], "900 K": [785, 587, 392, 211]}, "b": {"300 K": [460, 270, 136, 105], "600 K": [669, 473, 298, 180], "900 K": [786, 588, 396, 227]}, "c": {"300 K": [466, 275, 143, 126], "600 K": [683, 487, 311, 172], "900 K": [775, 577, 383, 204]}}, "conductivity_over_relaxation_time_1e18_per_ohm_m_s": {"300 K": [0.035, 0.34, 2.8, 21], "600 K": [0.024, 0.24, 2.2, 18], "900 K": [0.018, 0.18, 1.8, 16]}, "conductivity_over_relaxation_time_by_axis_1e18_per_ohm_m_s": {"a": {"300 K": [0.03, 0.3, 2.9, 26], "600 K": [0.026, 0.26, 2.5, 22], "900 K": [0.021, 0.2, 2.0, 18]}, "b": {"300 K": [0.053, 0.51, 3.9, 24], "600 K": [0.031, 0.31, 2.8, 22], "900 K": [0.023, 0.23, 2.2, 20]}, "c": {"300 K": [0.022, 0.21, 1.6, 13], "600 K": [0.014, 0.14, 1.3, 11], "900 K": [0.011, 0.11, 1.0, 9.4]}}, "fermi_level_below_the_valence_band_top_eV": {"300 K": [-0.07, -0.01, 0.07, 0.19], "600 K": [-0.24, -0.12, 0.01, 0.16], "900 K": [-0.45, -0.27, -0.09, 0.11]}, "conductivity_mass_in_electron_masses": {"300 K": [0.8, 0.83, 1.0, 1.3], "600 K": [1.2, 1.2, 1.3, 1.5], "900 K": [1.6, 1.6, 1.6, 1.8]}, "seebeck_mass_in_electron_masses": {"300 K": [0.86, 0.89, 1.4, 3.9], "600 K": [2.2, 2.2, 2.5, 3.8], "900 K": [3.2, 3.2, 3.3, 3.7]}, "highest_power_factor_over_relaxation_time_1e10_W_per_m_K2_s": {"300 K": 24, "600 K": 55, "900 K": 75}, "doping_at_that_power_factor_per_cm3": {"300 K": 1e+21, "600 K": 1e+21, "900 K": 1e+21}, "seebeck_coefficient_at_that_power_factor_microvolt_per_K": {"300 K": 106, "600 K": 173, "900 K": 216}, "gap_of_these_bands_eV": 3.22}, "ground_state": {"method": "r²SCAN+rVV10", "program": "dft", "energy_above_hull_meV_per_atom": 18, "magnetic_order": "none"}, "notes_on_the_results": {"notes": ["The bands are r²SCAN's, corrected by a fit to HSE06's own levels at 60 k-points. Near the edges the fit misses a point that is left out of it by about 2 meV, on average.", "The bands have a gap of 3.22 eV, against a gap of 2.68 eV in r²SCAN with spin–orbit coupling.", "Within 0.3 eV of their top, the valence bands have maxima at Γ (one valley), at Γ (one valley, 0.14 eV lower), at the zone-boundary point k = (0.5, 0.5, 0) (one valley, shared by 2 bands, 0.17 eV lower) and at Γ (one valley, 0.28 eV lower). Here k is in the reciprocal axes of the conventional cell. Valleys with a barrier of under 15 meV between them count as one. Where two bands cross, the interpolation can make the crossing look like a valley.", "The sums count the calculated bands' states within 1.2 eV of the band edges, with BoltzTraP2's limit on the Fermi function's argument (fd._FD_XMAX) set to 60. For the second set, our script finds the mean squared velocity at each energy in bins of 0.005 meV, on up to eight randomly shifted k-meshes.", "BoltzTraP2 interpolated the bands from 505 k-points that symmetry leaves distinct, and misses further points near the edges by about 1 meV. The crystal's lattice planes lie up to 9.5 Å apart, so each k-point near a band edge was put on a line of 12 across the zone, at right angles to those planes. As a check, the sums were repeated with lines of half as many, and with a Fourier series that is smoother from one line to the next, each time with other random shifts. That changes the given tables of Seebeck coefficients and conductivities by 2% or less, with a coefficient's size taken as at least 86 μV/K and at most 500.", "The highest power factor is sought among the dopings of 10¹⁷ to 10²¹ per cm³ that give the coefficient the carriers' own sign, and leave the Fermi level within 0.5 eV of the gap. At 300, 600 and 900 K it is still rising at one of those limits."]}, "run_times": {"this_property": ["r²SCAN single point, 2 runs (8 atoms): 5 s (48 k-points) and 9 s (210 k-points) on 4 vCPUs (AMD EPYC).", "r²SCAN single point with band energies, 2 runs (8 atoms, 48 k-points): 6 s (bands at 4 k-points) and 9 s (bands at 86 k-points) on 4 vCPUs (AMD EPYC).", "r²SCAN+SOC single point with band energies, 4 runs (8 atoms, 48 k-points): from 7 s (bands at 12 k-points) to 19 s (bands at 48 k-points) on 16 vCPUs, summing to 47 s.", "r²SCAN+SOC single point with band energies (8 atoms, 48 k-points, bands at 6 k-points): 11 s on 4 vCPUs (AMD EPYC).", "Gaussian-process model of a hybrid's correction to the bands, 3 runs: 1 to 2 s each on 4 vCPUs (Intel Xeon), summing to 5 s.", "HSE06+SOC single point with band energies, 2 runs (8 atoms, 24 k-points, light settings): 44 s (bands at 20 k-points) and 55 s (bands at 28 k-points) on 16 vCPUs (AMD EPYC).", "r²SCAN+SOC single point with band energies, 2 runs (8 atoms, 48 k-points): 35 s (bands at 159 k-points) and 38 s (bands at 158 k-points) on 16 vCPUs (Intel Xeon).", "BoltzTraP2, band interpolation and Boltzmann transport, 3 runs (8 atoms, 10 bands): from 17 s (505 irreducible k-points) to 19 s (308 irreducible k-points) on 4 vCPUs (AMD EPYC), summing to 54 s.", "BoltzTraP2, band interpolation and search for valleys (8 atoms, 10 bands, 194 irreducible k-points): 4 s on 4 vCPUs (AMD EPYC).", "Together these used 65 vCPU-minutes."]}}